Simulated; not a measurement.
{"series": "surface segregation, as the face changes (dopant: B; crystal: Ge; cover: H)", "what_changes": "the face", "about": "These values are gathered from the members' own records, and the series may have further members that aren't given here. A pair of members is compared in the methods that have both. The methods disagree on it if two put it in opposite orders, each by more than any stated margin, and it's otherwise too close to tell if one is within that margin. Signs are counted likewise. A percentage is null where the mean size is within the margin. Agreement between methods doesn't show that they're right.", "quantities": [{"quantity": "the segregation energy from a deep layer to the lowest site in the outermost layer of the atoms that it replaces, with any cover left in place, in eV", "methods_and_checks": ["Plane-wave PAW DFT on slabs in the DFT code, with no zero-point terms. The structures were relaxed with r²SCAN+rVV10, and any other method is a single point on those. This sort of step missed our check against measurements. Against 6 measured segregation enthalpies on Si(001) and Ge(001), r²SCAN+rVV10 was off by 0.29 eV on average (53% of their mean size), and too low in 4. On the same structures the error was 0.30 eV (53%) in HSE06-D3(BJ), 0.26 eV (47%) in rev-vdW-DF2, 0.28 eV (51%) in RPBE. Of 9 differences over 0.3 eV between those cases, r²SCAN+rVV10 had the right sign in 8, and was off by 0.39 eV (72%) on average. The references are all one laboratory's, from growth that may not have reached equilibrium, and no compound was checked. RPBE has no dispersion term, so can put a state that dispersion binds, as it does a large adsorbed molecule, far too high. The methods' agreement is therefore also counted without it. "], "members": [{"member": "(001)-2×1, in a cell of four dimers", "r²SCAN+rVV10": -0.14, "HSE06-D3(BJ)": -0.16, "rev-vdW-DF2": -0.17, "RPBE": -0.23}, {"member": "(110)", "r²SCAN+rVV10": -0.42, "HSE06-D3(BJ)": -0.44, "rev-vdW-DF2": -0.41, "RPBE": -0.44}, {"member": "(111)", "r²SCAN+rVV10": -0.36, "HSE06-D3(BJ)": -0.39, "rev-vdW-DF2": -0.4, "RPBE": -0.46}], "agreement": {"margin": 0.03, "all methods but RPBE": {"on_each_member's_sign": {"agree": 3, "disagree": 0}, "on_each_pair's_order": {"agree": 2, "disagree": 0, "too_close_to_tell": 1}}, "all methods": {"on_each_member's_sign": {"agree": 3, "disagree": 0}, "on_each_pair's_order": {"agree": 2, "disagree": 0, "too_close_to_tell": 1}}, "HSE06-D3(BJ) against r²SCAN+rVV10": {"on_each_member's_sign": {"agree": 3, "disagree": 0}, "on_each_pair's_order": {"agree": 3, "disagree": 0}, "mean_difference": -0.0233, "mean_absolute_difference_as_percent_of_the_mean_size": 7.6, "mean_absolute_difference_in_changes_between_members_as_percent_of_their_mean_size": 3.6}, "rev-vdW-DF2 against r²SCAN+rVV10": {"on_each_member's_sign": {"agree": 3, "disagree": 0}, "on_each_pair's_order": {"agree": 2, "disagree": 0, "too_close_to_tell": 1}, "mean_difference": -0.02, "mean_absolute_difference_as_percent_of_the_mean_size": 8.7, "mean_absolute_difference_in_changes_between_members_as_percent_of_their_mean_size": 17.9}, "RPBE against r²SCAN+rVV10": {"on_each_member's_sign": {"agree": 3, "disagree": 0}, "on_each_pair's_order": {"agree": 2, "disagree": 0, "too_close_to_tell": 1}, "mean_difference": -0.07, "mean_absolute_difference_as_percent_of_the_mean_size": 22.8, "mean_absolute_difference_in_changes_between_members_as_percent_of_their_mean_size": 28.6}}}, {"quantity": "the segregation energy from a deep layer to the lowest site in the second outermost layer of the atoms that it replaces, with any cover left in place, in eV", "methods_and_checks": ["Plane-wave PAW DFT on slabs in the DFT code, with no zero-point terms. The structures were relaxed with r²SCAN+rVV10, and any other method is a single point on those. This sort of step missed our check against measurements. Against 6 measured segregation enthalpies on Si(001) and Ge(001), r²SCAN+rVV10 was off by 0.29 eV on average (53% of their mean size), and too low in 4. On the same structures the error was 0.30 eV (53%) in HSE06-D3(BJ), 0.26 eV (47%) in rev-vdW-DF2, 0.28 eV (51%) in RPBE. Of 9 differences over 0.3 eV between those cases, r²SCAN+rVV10 had the right sign in 8, and was off by 0.39 eV (72%) on average. The references are all one laboratory's, from growth that may not have reached equilibrium, and no compound was checked. RPBE has no dispersion term, so can put a state that dispersion binds, as it does a large adsorbed molecule, far too high. The methods' agreement is therefore also counted without it. "], "members": [{"member": "(001)-2×1, in a cell of four dimers", "r²SCAN+rVV10": 0.13, "HSE06-D3(BJ)": 0.12, "rev-vdW-DF2": 0.09, "RPBE": 0.03}, {"member": "(110)", "r²SCAN+rVV10": -0.05, "HSE06-D3(BJ)": -0.06, "rev-vdW-DF2": -0.04, "RPBE": -0.03}, {"member": "(111)", "r²SCAN+rVV10": -0.1, "HSE06-D3(BJ)": -0.12, "rev-vdW-DF2": -0.12, "RPBE": -0.14}], "agreement": {"margin": 0.03, "all methods but RPBE": {"on_each_member's_sign": {"agree": 3, "disagree": 0}, "on_each_pair's_order": {"agree": 3, "disagree": 0}}, "all methods": {"on_each_member's_sign": {"agree": 1, "disagree": 0, "too_close_to_tell": 2}, "on_each_pair's_order": {"agree": 3, "disagree": 0}}, "HSE06-D3(BJ) against r²SCAN+rVV10": {"on_each_member's_sign": {"agree": 3, "disagree": 0}, "on_each_pair's_order": {"agree": 3, "disagree": 0}, "mean_difference": -0.0133, "mean_absolute_difference_as_percent_of_the_mean_size": 14.3, "mean_absolute_difference_in_changes_between_members_as_percent_of_their_mean_size": 4.3}, "rev-vdW-DF2 against r²SCAN+rVV10": {"on_each_member's_sign": {"agree": 3, "disagree": 0}, "on_each_pair's_order": {"agree": 3, "disagree": 0}, "mean_difference": -0.0167, "mean_absolute_difference_as_percent_of_the_mean_size": 25.0, "mean_absolute_difference_in_changes_between_members_as_percent_of_their_mean_size": 21.7}, "RPBE against r²SCAN+rVV10": {"on_each_member's_sign": {"agree": 1, "disagree": 0, "too_close_to_tell": 2}, "on_each_pair's_order": {"agree": 3, "disagree": 0}, "mean_difference": -0.04, "mean_absolute_difference_as_percent_of_the_mean_size": 57.1, "mean_absolute_difference_in_changes_between_members_as_percent_of_their_mean_size": 52.2}}}, {"quantity": "the segregation energy from a deep layer to a bare top site, whose covering atom goes to the gas as half a molecule, in eV", "methods_and_checks": ["Plane-wave PAW DFT on slabs in the DFT code, with no zero-point terms. The structures were relaxed with r²SCAN+rVV10, and any other method is a single point on those. This sort of step missed our check against measurements. Against 6 measured segregation enthalpies on Si(001) and Ge(001), r²SCAN+rVV10 was off by 0.29 eV on average (53% of their mean size), and too low in 4. On the same structures the error was 0.30 eV (53%) in HSE06-D3(BJ), 0.26 eV (47%) in rev-vdW-DF2, 0.28 eV (51%) in RPBE. Of 9 differences over 0.3 eV between those cases, r²SCAN+rVV10 had the right sign in 8, and was off by 0.39 eV (72%) on average. The references are all one laboratory's, from growth that may not have reached equilibrium, and no compound was checked. RPBE has no dispersion term, so can put a state that dispersion binds, as it does a large adsorbed molecule, far too high. The methods' agreement is therefore also counted without it. "], "members": [{"member": "(001)-2×1, in a cell of four dimers", "r²SCAN+rVV10": 0.75, "HSE06-D3(BJ)": 0.58, "rev-vdW-DF2": 0.88, "RPBE": 0.8}, {"member": "(110)", "r²SCAN+rVV10": 0.32, "HSE06-D3(BJ)": 0.2, "rev-vdW-DF2": 0.44, "RPBE": 0.35}, {"member": "(111)", "r²SCAN+rVV10": 0.63, "HSE06-D3(BJ)": 0.49, "rev-vdW-DF2": 0.7, "RPBE": 0.6}], "agreement": {"margin": 0.03, "all methods but RPBE": {"on_each_member's_sign": {"agree": 3, "disagree": 0}, "on_each_pair's_order": {"agree": 3, "disagree": 0}}, "all methods": {"on_each_member's_sign": {"agree": 3, "disagree": 0}, "on_each_pair's_order": {"agree": 3, "disagree": 0}}, "HSE06-D3(BJ) against r²SCAN+rVV10": {"on_each_member's_sign": {"agree": 3, "disagree": 0}, "on_each_pair's_order": {"agree": 3, "disagree": 0}, "mean_difference": -0.143, "mean_absolute_difference_as_percent_of_the_mean_size": 25.3, "mean_absolute_difference_in_changes_between_members_as_percent_of_their_mean_size": 11.6}, "rev-vdW-DF2 against r²SCAN+rVV10": {"on_each_member's_sign": {"agree": 3, "disagree": 0}, "on_each_pair's_order": {"agree": 3, "disagree": 0}, "mean_difference": 0.107, "mean_absolute_difference_as_percent_of_the_mean_size": 18.8, "mean_absolute_difference_in_changes_between_members_as_percent_of_their_mean_size": 14.0}, "RPBE against r²SCAN+rVV10": {"on_each_member's_sign": {"agree": 3, "disagree": 0}, "on_each_pair's_order": {"agree": 3, "disagree": 0}, "mean_difference": 0.0167, "mean_absolute_difference_as_percent_of_the_mean_size": 6.5, "mean_absolute_difference_in_changes_between_members_as_percent_of_their_mean_size": 18.6}}}]}